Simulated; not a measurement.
{"formula": "VCo2Cu", "space_group": "Fm-3m", "property": "Bader charges", "method": {"name": "r²SCAN, with Bader's analysis of the density", "program": "our DFT code", "known_error": "In our tests on over 100 crystals, our DFT code's and VASP's mean charges of an element differed by 0.01 e in the median, and by about 0.3 e at most, in perchlorates, where our DFT code's match a calculation with all the electrons."}, "notes": ["A Bader charge is not an oxidation state: in a salt it's usually smaller, and in an alloy it also counts how the atoms share the space.", "Our own script averages the atoms' charges, and gives any maximum of the density on a bond between two like atoms of a non-metal or metalloid to those atoms.", "Electrons between the atoms, as in an electride, count as an atom's unless the density has a maximum there.", "The remaining notes are on the crystal's structure and ground state.", "r²SCAN puts the magnetic metals Cr, Fe and Co too low in energy beside many of their compounds, so one that has been made can seem unstable, most of all where that element is among its competing phases.", "r²SCAN can give a metal moments that are too large, or that the real one lacks, and can choose the wrong order."], "caution": "The crystal's structure or ground state is in some doubt; see the notes after the results.", "structure": {"cell": {"a": 5.671}, "sites": [["V", "4a", 0, 0, 0], ["Co", "8c", 0.25, 0.25, 0.25], ["Cu", "4b", 0.5, 0.5, 0.5]], "relaxed_in": "r²SCAN", "starting_structure": "a calculated one from the Alexandria database"}, "values": {"mean_charges_e": {"V": 1.03, "Co": -0.38, "Cu": -0.28}, "mean_basin_volumes_Å3": {"V": 9.6, "Co": 12.2, "Cu": 11.5}}, "ground_state": {"method": "r²SCAN", "program": "our DFT code", "energy_above_hull_meV_per_atom": 60, "magnetic_order": "antiferromagnetic"}, "notes_on_the_results": {"notes": ["The remaining notes are on the crystal's structure and ground state.", "In its magnetic order, a distortion strains the crystal by up to 2.6%, which is averaged out in the structure that is given."]}, "run_times": {"this_property": ["Our DFT code, r²SCAN single point with Bader charges (8 atoms, 972 k-points, spin-polarised): 96 s on 4 vCPUs (AMD EPYC)."]}}